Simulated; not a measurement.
{"formula": "BaYCu2Ge2", "space_group": "P-3m1", "property": "relaxed structure and formation energy", "method": {"name": "r²SCAN", "program": "dft", "known_error": "On alloys and other crystals with few anions or none in our tests, it missed measured formation enthalpies by 0.05 eV per atom and volumes by 1.5% on average. Its competing phases and elements may have used any of our builds. Put on one zero, their energies agreed within 0.13 meV per atom in nine of ten, but about one magnetic run in fifty ended in another state."}, "notes": ["The hull is built from a list of measured and predicted phases of these elements, in the same method. Most of those were relaxed by a learned potential and then loosely by DFT, which in a few left the potential's cell as it was.", "In our tests the cohesive energies of 22 transition metals missed by 0.4 eV per atom on average, and a compound carries its elements' errors in proportion.", "The states at the Fermi level are averaged over about 0.1 eV.", "Our list of phases has no other structure of this formula, so none was compared."], "caution": "Some of these results are doubtful; see the notes after them.", "structure": {"cell": {"a": 4.347, "c": 8.133}, "sites": [["Ba", "1a", 0, 0, 0], ["Y", "1b", 0, 0, 0.5], ["Cu", "2d", "1/3", "2/3", 0.3128], ["Ge", "2d", "1/3", "2/3", 0.7037]], "relaxed_in": "r²SCAN", "before_relaxation": {"source": "a guess, made by putting other elements into a known structure and scaling its cell", "space_group": "P-3m1", "cell": {"a": 4.272, "c": 8.671}, "sites": [["Ba", "1a", 0, 0, 0], ["Y", "1b", 0, 0, 0.5], ["Cu", "2d", "1/3", "2/3", 0.2584], ["Ge", "2d", "1/3", "2/3", 0.7362]]}}, "values": {"formation_energy_eV_per_atom": -0.607, "energy_above_hull_meV_per_atom": 15, "cohesive_energy_eV_per_atom": 4.22, "band_gap_eV": 0.0, "states_at_fermi_level_per_eV_per_atom": 0.46, "unenhanced_sommerfeld_coefficient_mJ_per_K2_per_mol_of_atoms": 1.08, "density_g_per_cm3": 6.22, "volume_Å3_per_atom": 22.18, "magnetic_order": "none", "dimensions_of_bonding": 3, "is_polar": false, "nearest_neighbours_Å": {"Cu–Ge": 2.51, "Y–Cu": 2.94, "Ba–Ge": 3.48}, "neighbours": {"Ba": "6 Ge at 3.48 Å and 6 Cu at 3.57 Å", "Y": "6 Cu at 2.94 Å and 6 Ge at 3.01 Å", "Cu": "4 Ge (3 at 2.51 and 1 at 3.18 Å), 3 Y at 2.94 Å and 3 Ba at 3.57 Å", "Ge": "4 Cu (3 at 2.51 and 1 at 3.18 Å), 3 Y at 3.01 Å and 3 Ba at 3.48 Å"}, "shortest_distances_of_other_pairs_Å": {"Cu–Cu": 3.95}, "lowest_mixture_of_other_formulas": [{"formula": "YCuGe", "space_group": "P6_3/mmc", "share_of_atoms": 0.5, "formation_energy_eV_per_atom": -0.766, "structure_is_by_analogy": true}, {"formula": "BaGe", "space_group": "Cmcm", "share_of_atoms": 0.333, "formation_energy_eV_per_atom": -0.719, "structure_is_from": "the Materials Project"}, {"formula": "Cu", "share_of_atoms": 0.167}], "energy_above_that_mixture_meV_per_atom": 15}, "notes_on_the_results": {"notes": ["DFT reaches this structure both by itself and after a learned potential has taken the relaxation's first steps. No distortion of lower symmetry was looked for, except any that an order of spins or orbitals brings, so the crystal may be unstable against one.", "The crystal's relaxation moved far from the starting structure.", "The formation energy is relative to bcc Ba, hcp Y (ferromagnetic in r²SCAN, unlike the real metal; the moments lower that metal by about 40 meV per Y atom), fcc Cu and diamond Ge.", "No lower state came from starting with parallel or opposed spins."]}, "run_times": {"relaxation_and_ground_state": ["The learned potential PET-MAD, first guess at the structure, which DFT may not use (6 atoms): 13 s on 4 vCPUs (AMD EPYC).", "r²SCAN single point, 10 runs: from 8 s (6 atoms, 288 k-points, light settings) to 28 s (12 atoms, 144 k-points, spin-polarised, light settings) on 4 vCPUs (AMD EPYC), summing to 2.4 min.", "r²SCAN single point, 2 runs (12 atoms, 144 k-points, spin-polarised, light settings): 13 to 14 s each on 16 vCPUs (AMD EPYC).", "r²SCAN relaxation, 3 runs (6 atoms): from 8 s (144 k-points, 2 steps) to 29 s (375 k-points, 8 steps) on 4 vCPUs (AMD EPYC), summing to 56 s.", "r²SCAN relaxation (6 atoms, 882 k-points, 6 steps): 15 s on 16 vCPUs (AMD EPYC).", "r²SCAN single point with band energies (6 atoms, 405 k-points, bands at 208 k-points): 20 s on 4 vCPUs (AMD EPYC).", "Together these used 27 vCPU-minutes."]}}